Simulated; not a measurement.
{"formula": "Nd2MgTiO6", "space_group": "P2_1/c", "property": "electric field gradients and quadrupole couplings", "method": {"name": "r²SCAN", "program": "our DFT code", "known_error": "In our tests on 74 crystals, 83 quadrupole couplings of various elements lay typically 10% from the measured ones, and within 25% four times in five, though small ones can be far off."}, "notes": ["The gradients are for atoms at rest. Vzz is the tensor's principal value of largest size. A coupling is the size of eQVzz/h, for the isotope's tabulated quadrupole moment Q (Stone, IAEA, INDC(NDS)-0833, 2021). A site's number counts its element's sites in the structure's order.", "Any hyperfine field from the 4f moments of Nd is left out.", "The remaining notes are on the crystal's structure and ground state.", "Nd is calculated as trivalent, with its 4f electrons held in the core, so their moment and levels are left out. Its PAW file is pslibrary's, regenerated with an added f projector that was set by agreement with VASP.", "The gap in r²SCAN is usually too narrow, but the 4f levels that are left out, above all Pr's and Tb's, can really lie inside a wide gap, and make the real one narrower still."], "caution": "Some of these results are doubtful; see the notes after them.", "structure": {"cell": {"a": 5.462, "b": 5.613, "c": 9.507, "beta": 125.05}, "sites": [["Nd", "4e", 0.2374, 0.051, 0.7493], ["Mg", "2a", 0, 0, 0], ["Ti", "2d", 0.5, 0, 0.5], ["O", "4e", 0.1683, 0.1997, 0.4545], ["O", "4e", 0.2527, 0.7137, 0.4516], ["O", "4e", 0.345, 0.0254, 0.2567]], "relaxed_in": "r²SCAN", "starting_structure": "a calculated one from the Open Quantum Materials Database"}, "values": {"sites": {"Nd": {"Vzz_1e21_V_per_m2": null}, "Mg": {"Vzz_1e21_V_per_m2": 0.22, "asymmetry": 0.59, "isotope": "25Mg", "quadrupole_coupling_size_MHz": 1.06, "highest_NQR_line_MHz": 0.3}, "Ti": {"Vzz_1e21_V_per_m2": 0.93, "asymmetry": 0.81, "Vzz_axis": "towards a neighbouring O", "isotope": "49Ti", "quadrupole_coupling_size_MHz": 5.56, "highest_NQR_line_MHz": 1.11}, "O1": {"Vzz_1e21_V_per_m2": 1.5, "asymmetry": 0.76, "isotope": "17O", "quadrupole_coupling_size_MHz": 0.926, "highest_NQR_line_MHz": 0.255}, "O2": {"Vzz_1e21_V_per_m2": -1.73, "asymmetry": 0.59, "isotope": "17O", "quadrupole_coupling_size_MHz": 1.07, "highest_NQR_line_MHz": 0.304}, "O3": {"Vzz_1e21_V_per_m2": -0.81, "asymmetry": 0.52, "isotope": "17O", "quadrupole_coupling_size_MHz": 0.499, "highest_NQR_line_MHz": 0.143}}}, "ground_state": {"method": "r²SCAN", "program": "our DFT code", "energy_above_hull_meV_per_atom": 0, "magnetic_order_without_4f_moments": "none"}, "notes_on_the_results": {"notes": ["In 10²¹ V/m², Vzz comes out as −11.6 (asymmetry 0.13) at Nd. That isn't given as a value, since the 4f electrons are frozen as a round shell, which leaves out their own gradient.", "Where the asymmetry is near 1, Vzz's sign and axis say little."]}, "run_times": {"this_property": ["Our DFT code, r²SCAN single point with electric field gradients (20 atoms, 168 k-points): 9 s on 16 vCPUs (AMD EPYC)."]}}